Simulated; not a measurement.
{"formula": "C2H2N4O12", "space_group": "P2_1/c", "property": "refractive index and optical absorption", "method": {"name": "r²SCAN+rVV10 by independent particles, moved to HSE06's gap, without excitons, local fields, phonons or spin–orbit coupling", "program": "dft", "known_error": "In our tests on three crystals of molecules or rare-gas atoms the refractive index was 6 to 9% too high, partly because their relaxed cells are denser than the measured ones."}, "notes": ["Local fields, which are strong in a molecule or a molecular ion, would lower the index most along its bonds, and can halve the birefringence, though they hardly changed a carbonate's.", "The onsets rest on HSE06's gap, which is too narrow in such crystals, and leave out excitons, which lower a real edge and so take back much of that error, or reverse it. In our two tests, that gap lay 0.3 and 0.4 eV above the measured edge of absorption.", "Coordinates of k are in the reciprocal axes of the conventional cell.", "The remaining notes are on the crystal's structure and ground state.", "In a crystal of molecules, the gap in r²SCAN+rVV10 was typically 35 to 45% narrower than by G₀W₀ in our tests."], "structure": {"cell": {"a": 7.492, "b": 7.23, "c": 8.07, "beta": 97.43}, "sites": [["C", "4e", 0.0949, 0.0273, 0.0402], ["H", "4e", 0.1925, 0.0196, 0.9511], ["N", "4e", 0.2013, 0.1543, 0.5436], ["N", "4e", 0.326, 0.6192, 0.7306], ["O", "4e", 0.0834, 0.2081, 0.1043], ["O", "4e", 0.1325, 0.5957, 0.674], ["O", "4e", 0.1902, 0.0101, 0.6136], ["O", "4e", 0.288, 0.199, 0.4358], ["O", "4e", 0.3503, 0.7197, 0.848], ["O", "4e", 0.4274, 0.5358, 0.6558]], "relaxed_in": "r²SCAN+rVV10", "starting_structure": "a measured one from the Crystallography Open Database"}, "values": {"refractive_index_at_long_wavelengths": 1.67, "electronic_permittivity": 2.8, "refractive_index_at_589_nm": 1.7, "refractive_index_at_589_nm_by_polarisation": {"at 46° from a": 1.6, "along b": 1.73, "at 39° from c": 1.76}, "birefringence_at_long_wavelengths": 0.152, "birefringence_at_589_nm": 0.16, "abbe_number": 40, "onset_of_direct_absorption_at_1_per_μm_eV": 5.96, "onset_above_band_gap_eV": 0.07, "onset_of_direct_absorption_at_10_per_μm_eV": 6.1, "direct_absorption_at_589_nm_per_μm": 0, "efficiency_of_an_ideal_solar_cell_0.5_μm_thick_by_direct_absorption_percent": 0.0}, "ground_state": {"method": "r²SCAN+rVV10", "program": "dft", "energy_above_hull_meV_per_atom": 375, "magnetic_order": "none"}, "notes_on_the_results": {"notes": ["Every transition is moved up by 1.42 eV, which makes the least direct gap 5.89 eV, as in HSE06. That is also its band gap.", "The transition across r²SCAN+rVV10's least direct gap, at the zone-boundary point k = (0.5, 0, 0), is weak: its Kane energy 2|p|²/m is 0.10 eV, as a mean over polarisations. The first transition at that point whose mean Kane energy is 1 eV or more lies 1.04 eV higher.", "Some polarisation reaches 1 per μm at 5.90 eV, and at 6.12 eV all of them do, a spread of 0.22 eV. The first polarisation lies nearly perpendicular to the bc plane and the last at 21° from c, 67° apart.", "Up to 13 eV, the mean ε₂, smoothed by 0.1 eV, has peaks of 6.0 at 7.3 eV, 2.6 at 8.9 eV and 2.5 at 9.8 eV.", "The remaining notes are on the crystal's structure and ground state.", "Its volume ends 5% smaller than in the measured structure from which it began. The calculation leaves out thermal and zero-point expansion."]}, "run_times": {"this_property": ["HSE06 single point with band energies (40 atoms, 18 k-points, bands at 6 k-points): 34 s on 16 vCPUs (AMD EPYC).", "r²SCAN+rVV10 single point with independent-particle optics (40 atoms, 40 k-points, 204 bands, k·p interpolation between the k-points): 24 s on 16 vCPUs (AMD EPYC).", "r²SCAN+rVV10 single point with independent-particle optics (40 atoms, 40 k-points, 1 k-point for the optics, 63 empty bands): 21 s on 16 vCPUs (AMD EPYC).", "Together these used 21 vCPU-minutes."]}}